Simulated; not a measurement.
{"formula": "CaRu4Ge6", "space_group": "I-42m", "property": "optical response and colour of a metal", "method": {"name": "r²SCAN", "program": "dft", "known_error": "In our tests on 21 metals, its reflectance near 633 nm missed the measured one by 4 percentage points in the median, but by 19 to 28 in copper, TiN and AuAl₂, and in an earlier test by 38 in VN."}, "notes": ["The spectrum is that of independent particles, without local fields or spin–orbit coupling. The free electrons' damping isn't calculated, but taken as 0.1 eV. The transitions between bands are smeared by 0.1 eV, and their lifetimes, which would smooth peaks and dips, are left out.", "A reflectance is a flat surface's at normal incidence, and the colour is that of its mirror reflection in daylight. They and ε are means over polarisations. The film is free-standing and has that mean ε, and the sunlight is AM1.5G. The sphere is far smaller than the wavelength, and a value for a range is a mean over photon energy. The dip is the lowest clear local minimum from 390 to 750 nm, and its place is only rough."], "caution": "Some of these results are doubtful; see the notes after them.", "structure": {"cell": {"a": 6.486, "c": 9.147}, "sites": [["Ca", "2a", 0, 0, 0], ["Ru", "8i", 0.1701, 0.1701, 0.4127], ["Ge", "4c", 0, 0.5, 0], ["Ge", "8i", 0.1794, 0.1794, 0.7023]], "relaxed_in": "r²SCAN", "starting_structure": "a calculated one from the Open Quantum Materials Database"}, "values": {"unscreened_plasma_energy_of_free_electrons_eV": null, "polarisation_of_plasmon_and_onset": "none, as they are those of the mean ε", "lowest_plasmon_eV": null, "interband_onset_eV": null, "reflectance_percent": {"450 nm": 46, "550 nm": 43, "633 nm": 42, "650 nm": 42}, "permittivity_at_633_nm": {"ε1": 12, "ε2": 13}, "dip_in_reflectance": {"wavelength_nm": 650, "reflectance_percent": 42}, "interband_ε2": {"0.5 eV": 66, "0.75 eV": 24, "1 eV": 16, "1.25 eV": 15, "1.5 eV": 16, "2 eV": 14, "3 eV": 18, "5 eV": 11}, "colour_CIELAB": {"L*": 72, "a*": 1, "b*": -2, "C*": 2}, "sunlight_absorbed_by_an_opaque_piece_percent": 54, "daylight_through_a_10_nm_film_percent": 28, "width_of_hyperbolic_range_eV": 0.0, "absorption_of_a_small_sphere_in_water_um2_per_um3": {"400 to 700 nm": 8.9, "700 to 1350 nm": 5.0}, "mean_interband_ε2_from_800_to_2500_nm": 23}, "ground_state": {"method": "r²SCAN", "program": "dft", "energy_above_hull_meV_per_atom": 91, "magnetic_order": "none"}, "notes_on_the_results": {"notes": ["In this method it is a semimetal, whose few free carriers depend on how the Fermi level is smeared. Their plasma energy comes out about 1.1 eV (1.0 across c and 1.3 along c), which is too rough to count as a value, and the plasmon gets none either.", "Up to 8 eV, the mean ε₂ of the transitions between bands has a local peak of 20 at 3.2 eV. It is already over 1 at 0.3 eV, the lowest energy that is looked at, so no onset is given.", "Between 0.5 and 5 eV, a small sphere of it in water absorbs with its most prominent peak at 1.04 eV, where its cross-section for each volume is 4.9 μm² per μm³ and ε is 3.3 + 15i for the polarisation that absorbs most. By 5 eV that cross-section has risen further, to 45. The sphere's plasmon needs ε₁ near −3.5 and a small ε₂.", "From 3.62 eV to 3.93 eV, ε₁ is negative for one polarisation and positive for another, and that is the widest of several such stretches. But to count as hyperbolic it has to be larger in size than ε₂ in both, and no such range is 0.05 eV wide. Within that stretch it comes nearest at 3.76 eV, where ε is −2.2 + 16i across c and 3.5 + 20i along c."]}, "run_times": {"this_property": ["r²SCAN single point with independent-particle optics (11 atoms, 7×7×7 k-mesh, 162 bands, k·p interpolation between the k-points): 90 s on 4 vCPUs (AMD EPYC)."]}}